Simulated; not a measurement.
{"formula": "Cu4O3", "space_group": "I4_1/amd", "property": "a calculation that gave no result", "of": {"calculation": "the electrons' response", "settings": {"functional": "hse06"}}, "method": {"name": "the electrons' response in HSE06, for the crystal as relaxed in r²SCAN", "program": "dft"}, "notes": ["The remaining notes are on the crystal's structure and ground state.", "r²SCAN binds monovalent Cu in oxides too weakly against divalent Cu and the metal, by about 0.1 eV for each Cu atom in our test against measurement. So it makes Cu₂O unstable against CuO and Cu, though the real one is stable.", "r²SCAN can choose the wrong magnetic order, or give one to a crystal that really has none."], "caution": "The crystal's structure or ground state is in some doubt; see the notes after the results.", "structure": {"origin_choice": 2, "cell": {"a": 5.799, "c": 9.845}, "sites": [["Cu", "8c", 0, 0, 0], ["Cu", "8d", 0, 0, 0.5], ["O", "4a", 0, 0.75, 0.125], ["O", "8e", 0, 0.25, 0.1366]], "relaxed_in": "r²SCAN", "starting_structure": "a measured one from the Crystallography Open Database"}, "ground_state": {"method": "r²SCAN", "program": "dft", "energy_above_hull_meV_per_atom": 13, "magnetic_order": "antiferromagnetic"}, "notes_on_the_results": {"notes": ["It was stopped before it finished.", "The remaining notes are on the crystal's structure and ground state.", "In its magnetic order, a distortion strains the crystal by up to 0.4% and shifts atoms by up to 0.02 Å, which is averaged out in the structure that is given.", "Without a U, the gap in r²SCAN of a compound with moments on an open d shell can be several times too narrow."]}, "run_times": {"this_calculation": ["HSE06 single point (28 atoms, 32 k-points, spin-polarised): 9.8 min on 16 vCPUs (AMD EPYC).", "HSE06 DFPT permittivity and Born charges with their ground state, unfinished (28 atoms, 32 k-points, spin-polarised): 6.8 h on 16 vCPUs (Intel Xeon).", "Together these used 111 vCPU-hours."]}}